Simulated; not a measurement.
{"formula": "Nb2Te3", "space_group": "C2/m", "property": "phonon-limited electrical resistivity", "method": {"name": "An attempt at harmonic phonons and their coupling to the electrons by linear response in r²SCAN, without spin–orbit coupling, and then at the Boltzmann equation, whose result our own script scales to the converged plasma energy", "program": "dft"}, "notes": ["The second relaxation and the linear response have no dispersion forces."], "caution": "Some of these results are doubtful; see the notes after them.", "values": {"resistivity_300K_microohm_cm": null}, "structure": {"cell": {"a": 15.151, "b": 3.696, "c": 10.544, "beta": 122.94}, "sites": [["Nb", "4i", 0.1684, 0, 0.3836], ["Nb", "4i", 0.2565, 0, 0.1267], ["Te", "4i", 0.09, 0, 0.8247], ["Te", "4i", 0.3727, 0, 0.4579], ["Te", "4i", 0.376, 0, 0.8478]], "relaxed_in": "r²SCAN+rVV10", "starting_structure": "a calculated one from the Materials Project"}, "ground_state": {"method": "r²SCAN+rVV10", "program": "dft", "energy_above_hull_meV_per_atom": 19, "magnetic_order": "none"}, "notes_on_the_results": {"notes": ["No value is given. r²SCAN relaxes it to a rather different crystal.", "The run's numbers follow all the same. They may be far off.", "The DFT code relaxed the crystal again in r²SCAN, where its volume is 10.8% larger, its cell's proportions change by 17% and its atoms move by up to 0.25 Å. Linear response gave its harmonic phonons and their coupling to the electrons, on a mesh that stands for a supercell 15 Å wide. The electrons' smearing of 0.4 eV, with which the phonons were calculated, can hide a weak charge-density wave. For the sums over the Fermi surface, the phonons and their coupling were interpolated onto a much denser mesh.", "By the Boltzmann equation, phonons give a perfect crystal 361 μΩ cm at 300 K, as the inverse of its mean conductivity. Its principal values are 211 along b, 331 at 8° to c and 1833 at 37° to a.", "Carriers, in r²SCAN: a plasma energy of 1.50 eV, 0.39 states per eV per atom at the Fermi level, and a root mean square speed of 0.25 × 10⁶ m/s. The plasma energy is a root mean square over directions. Its principal values are 0.717 at 41° to a, 1.52 at 13° to c and 1.99 along b.", "Scattering: λ = 0.91, and λ_tr = 0.85 with each collision counted by how much it turns the current. Half of λ_tr comes from phonons under 6.3 meV. The lifetime, by Drude's formula, is 6.01 fs.", "In μΩ cm, the resistivity is 1207 λ_tr over the square of the plasma energy in eV, times 0.98 for how fully 300 K excites the phonons, and times 0.80 for the rest: the current favours the states that scatter least, and the bands change within kT of the Fermi level. With only the temperature and the phonons' excitation changed, as in Ziman's formula, it rises by 0.343% per K at 300 K, and falls to 78.6 μΩ cm at 77 K, where that formula errs high. Half of the resistivity at 77 K comes from phonons under 6.0 meV.", "The mean free path, weighted by the current, is 2.19 nm. That is so short that a real crystal's resistivity would begin to saturate, below this value. A square wire 8 nm wide along b, the best of three directions at right angles, would have 240 μΩ cm, if its walls scatter every electron diffusely. Wires in other directions may differ: in our two tests on cubic metals, they gave up to 7% more in NiAl, and about twice as much in ReO₃.", "By Drude's formula, the resistivity is scaled from the plasma energy on the Fermi surface's mesh to the converged one. The mean free path isn't scaled, and its change with the mesh isn't given. With an eighth of the points on the mesh for the Fermi surface, the resistivity comes out 2% lower, and changes by up to 5% along single directions, and the wire's differs by 1%. The full mesh's density of states is within 3% of the converged one. The phonons' own mesh wasn't refined. At q = (0, 0, 0.5), q = (0.5, 0.5, 0) and q = (1, 0, −0.5) in the reciprocal axes of the cell that is given, where a distortion would double the primitive cell, the phonons are merely interpolated, so an instability there could be missed."], "on_the_method": {"known_error": "In our tests it gave 0.35 to 1.6 times the measured resistivities of 37 compounds, and typically 0.85 times. Those runs had passed the checks that this one failed."}}, "run_times": {"this_property": ["r²SCAN single point (10 atoms, 40 k-points): 10 s on 4 vCPUs (Intel Xeon Platinum 8375C).", "r²SCAN relaxation, 3 runs (10 atoms): from 40 s (160 k-points, 13 steps) to 85 s (375 k-points, 7 steps) on 4 vCPUs, summing to 2.8 min.", "r²SCAN DFPT electron–phonon coupling with its ground state, Boltzmann resistivity and Eliashberg equations (10 atoms, 96 k-points, 12-point q-mesh, 2,592-point fine k- and q-mesh): 18 min on 60 vCPUs (AMD EPYC).", "Together these used 18 vCPU-hours."]}}